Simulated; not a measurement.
{"formula": "Cu10Mn2Sb4S13", "space_group": "I-42m", "property": "effective masses", "method": {"name": "r²SCAN without spin–orbit coupling or phonons, as the bare bands' conductivity masses, averaged over each edge's carriers at 300 K", "program": "The DFT code and BoltzTraP2 26.3.1", "known_error": "We have no test on magnets, whose masses depend strongly on the functional."}, "notes": ["A carrier's mass is the harmonic mean over directions.", "The distance to the next band is the least at one k-point, among the states within 0.1 eV of the edge.", "Spin–orbit coupling on its heavy atoms can change the masses markedly.", "The moments are held in their order, which a real crystal may have lost at 300 K. Another order, even of nearly the same energy, can halve or double a heavy mass.", "Coordinates of k are in the reciprocal axes of the conventional cell.", "The remaining notes are on the crystal's structure and ground state.", "r²SCAN can choose the wrong magnetic order, or give one to a crystal that really has none."], "caution": "Some of these results are doubtful; see the notes after them.", "values": {"electron_mass_mₑ": 0.91, "electron_masses_by_direction_mₑ": {"in the ab plane": 0.68, "along c": 2.7}, "electron_density_of_states_mass_mₑ": 0.95, "effective_density_of_conduction_states_at_300_K_per_cm3": 2.3e+19, "conduction_bottom_at": "zone-boundary point k = (0, 0, 1)", "distance_to_the_next_conduction_band_of_its_spin_eV": 0.18, "hole_mass_mₑ": 2.0, "hole_masses_by_direction_mₑ": {"in the ab plane": 1.8, "along c": 2.8}, "hole_density_of_states_mass_mₑ": 2.6, "effective_density_of_valence_states_at_300_K_per_cm3": 1.1e+20, "valence_top_at": "Γ", "distance_to_the_next_valence_band_of_its_spin_eV": 0.0}, "structure": {"cell": {"a": 10.282, "c": 10.609}, "sites": [["Cu", "4d", 0, 0.5, 0.25], ["Cu", "8f", 0.2226, 0, 0], ["Cu", "8g", 0.2558, 0, 0.5], ["Mn", "4e", 0, 0, 0.2252], ["Sb", "8i", 0.228, 0.228, 0.2394], ["S", "2a", 0, 0, 0], ["S", "8i", 0.1218, 0.1218, 0.6281], ["S", "16j", 0.1125, 0.3642, 0.8836]], "relaxed_in": "r²SCAN", "starting_structure": "a calculated one from the Materials Project"}, "ground_state": {"method": "r²SCAN", "program": "dft", "energy_above_hull_meV_per_atom": 47, "magnetic_order": "antiferromagnetic"}, "notes_on_the_results": {"notes": ["The gap of these bands, 0.79 eV, is well under HSE06's, 1.60, but HSE06 can overstate the gaps of such compounds, so either may be the nearer.", "The remaining notes are on the crystal's structure and ground state.", "Without a U, the gap in r²SCAN of a compound with moments on an open d shell can be several times too narrow."]}, "run_times": {"this_property": ["r²SCAN single point with band energies, 8 runs (29 atoms, 72 k-points, spin-polarised): from 66 s (bands at 24 k-points) to 4.9 min (bands at 160 k-points) on 16 vCPUs (AMD EPYC), summing to 29 min.", "BoltzTraP2, band interpolation and Boltzmann transport (29 atoms, 16 bands, 447 irreducible k-points): 10 s on 4 vCPUs (AMD EPYC).", "Together these used 7.9 vCPU-hours."]}}